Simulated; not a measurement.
{"formula": "FePdSi", "space_group": "P4/nmm", "property": "orbital make-up of the electronic states", "method": {"name": "r²SCAN, with Löwdin's projections of the states", "program": "our DFT code", "known_error": "In our tests on 61 crystals, our DFT code and VASP agreed within 0.05 eV on a centre and 1 point on a share nine times in ten, but another choice of orbitals often changes a share by 10 to 60% of itself, and typically moves a centre by 0.1 eV, or by 0.3 for an early metal's d and 0.7 for a metal's p."}, "notes": ["Our DFT code projects the states on free atoms' orbitals, made orthogonal by Löwdin's method, and our own script averages over energy, so counts and shares are approximate.", "A shell's centre is the mean energy of the middle 80% of its filled states, over all its element's atoms, and its marks are the means around their 10% and 90% points. Its count includes its share of the bonds, so a formally empty shell has one too.", "Energies are from the Fermi level, and states are counted down to −12 eV, or −17 for Si 3p. A shell may have gaps between its marks, so its centre is a mean and needn't be a level. Weight in a distant band can pull a mark far out, and the centre too.", "Densities of states are of both spins, and are converged to about 5%, except beside narrow peaks and in dips. Those at the Fermi level are averaged over about 0.1 eV, so beside a steep edge they take in its tail.", "The rest of the states lies in shells that aren't named, such as most elements' outer s, or in no orbital, as between the atoms. Most metals' empty p shells aren't projected on, so their neighbours' counts and shares take in part of that weight.", "The remaining notes are on the crystal's structure and ground state.", "r²SCAN puts the magnetic metals Cr, Fe and Co too low in energy beside many of their compounds, so one that has been made can seem unstable, most of all where that element is among its competing phases.", "r²SCAN can give a metal moments that are too large, or that the real one lacks, and can choose the wrong order."], "structure": {"origin_choice": 2, "cell": {"a": 3.526, "c": 6.272}, "sites": [["Fe", "2a", 0.75, 0.25, 0], ["Pd", "2c", 0.25, 0.25, 0.3655], ["Si", "2c", 0.25, 0.25, 0.7478]], "relaxed_in": "r²SCAN", "starting_structure": "a calculated one from the Alexandria database"}, "values": {"filled_shells": {"Fe 3d": {"electrons_per_atom": 6.9, "centre_eV": -2.77, "lower_mark_eV": -5.1, "upper_mark_eV": -0.8}, "Pd 4d": {"electrons_per_atom": 9.3, "centre_eV": -4.08, "lower_mark_eV": -6.1, "upper_mark_eV": -2.2}, "Si 3p": {"electrons_per_atom": 3.0, "centre_eV": -4.6, "lower_mark_eV": -6.9, "upper_mark_eV": -1.3}}, "states_at_the_fermi_level_per_eV_per_atom": 0.23, "mean_states_per_eV_per_atom_in_ranges_from_the_fermi_level": {"−1.5 to 0 eV": 0.46, "−0.3 to 0 eV": 0.36, "0 to 0.3 eV": 0.35, "0 to 1.5 eV": 0.59}, "shares_at_the_fermi_level_percent": {"Fe 3d": 64, "Si 3p": 16, "Pd 4d": 12, "the rest": 8}, "states_at_the_fermi_level_per_eV_per_atom_of_its_element": {"Fe 3d": 0.44, "Pd 4d": 0.087, "Si 3p": 0.11}}, "ground_state": {"method": "r²SCAN", "program": "our DFT code", "energy_above_hull_meV_per_atom": 85, "magnetic_order": "ferromagnetic"}, "notes_on_the_results": {"notes": ["Within 1.5 eV of the Fermi level the density of states, per eV and atom and averaged over about 0.1 eV, is highest (0.90) at +0.85 eV. It stays above half of that from +0.28 to +1.33 eV. Within 1.5 eV of the Fermi level it is lowest (0.20) at −0.05 eV."]}, "run_times": {"this_property": ["Our DFT code, r²SCAN single point with density of states (6 atoms, 600 k-points, 3,971-point k-mesh for the density of states, spin-polarised): 18 s on 16 vCPUs (AMD EPYC)."]}}